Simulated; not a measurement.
{"formula": "CaCuGe2O6", "space_group": "P2_1/c", "property": "relaxed structure and formation energy", "method": {"name": "r²SCAN", "program": "dft", "known_error": "On oxides and halides in our tests, it missed measured formation enthalpies by 0.07 eV per atom and volumes by 1% on average. Its competing phases and elements may have used any of our builds. Put on one zero, their energies agreed within 0.13 meV per atom in nine of ten, but about one magnetic run in fifty ended in another state."}, "notes": ["The hull is built from a list of measured and predicted phases of these elements, in the same method. Most of those were relaxed by a learned potential and then loosely by DFT, which in a few left the potential's cell as it was.", "In our tests the cohesive energies of 22 transition metals missed by 0.4 eV per atom on average, and a compound carries its elements' errors in proportion.", "A label such as Ge1 counts that element's sites, in the structure's order.", "The formation energy is relative to fcc Ca, fcc Cu, diamond Ge and O₂ molecules.", "Its gap is called direct or indirect in the zone of the magnetic cell, which is twice as large as the crystal's primitive cell and folds its bands.", "r²SCAN can choose the wrong magnetic order, or give one to a crystal that really has none."], "caution": "Some of these results are doubtful; see the notes after them.", "structure": {"cell": {"a": 10.115, "b": 9.236, "c": 5.188, "beta": 104.35}, "sites": [["Ca", "4e", 0.213, 0.0454, 0.0267], ["Cu", "4e", 0.2743, 0.661, 0.0258], ["Ge", "4e", 0.0073, 0.1488, 0.4193], ["Ge", "4e", 0.4487, 0.1507, 0.6517], ["O", "4e", 0.0608, 0.523, 0.822], ["O", "4e", 0.0999, 0.2522, 0.696], ["O", "4e", 0.1613, 0.6817, 0.2746], ["O", "4e", 0.3474, 0.0151, 0.7226], ["O", "4e", 0.3745, 0.635, 0.7589], ["O", "4e", 0.3978, 0.1912, 0.3038]], "relaxed_in": "r²SCAN", "before_relaxation": {"source": "a measured one from the Crystallography Open Database", "space_group": "P2_1/c", "cell": {"a": 10.115, "b": 9.204, "c": 5.208, "beta": 104.03}, "sites": [["Ca", "4e", 0.2168, 0.0473, 0.0256], ["Cu", "4e", 0.2727, 0.6614, 0.0289], ["Ge", "4e", 0.0089, 0.1492, 0.4101], ["Ge", "4e", 0.4508, 0.1508, 0.6603], ["O", "4e", 0.0679, 0.5221, 0.8293], ["O", "4e", 0.1002, 0.2487, 0.6887], ["O", "4e", 0.1584, 0.68, 0.2794], ["O", "4e", 0.354, 0.011, 0.7298], ["O", "4e", 0.373, 0.6385, 0.7579], ["O", "4e", 0.397, 0.1946, 0.3173]]}}, "values": {"formation_energy_eV_per_atom": -1.944, "energy_above_hull_meV_per_atom": 38, "cohesive_energy_eV_per_atom": 5.02, "band_gap_eV": 1.57, "gap_is_direct": true, "least_direct_gap_eV": 1.57, "density_g_per_cm3": 4.88, "volume_Å3_per_atom": 11.74, "magnetic_order": "antiferromagnetic", "kind_of_order_is_decided_in_this_method": true, "net_moment_μB_per_formula_unit": 0.0, "dimensions_of_bonding": 3, "is_polar": false, "nearest_neighbours_Å": {"Ge–O": 1.71, "Cu–O": 1.92, "Ca–O": 2.34}, "neighbours": {"Ca": "8 O at 2.34 to 2.92 Å [2 more O at 3.44 to 3.54 Å]", "Cu": "6 O at 1.92 to 2.50 Å", "Ge1": "5 O at 1.78 to 2.02 Å [GeO₅ trigonal bipyramid]", "Ge2": "4 O (1 at 1.71, 1 at 1.74 and 2 at 1.79 Å) [GeO₄ tetrahedron, angles 103 to 121°]", "O1": "2 Ge at 1.79 and 2.02 Å (98° apart), 1 Cu at 2.50 Å and 2 Ca at 2.51 and 2.92 Å", "O2": "2 Ge at 1.78 and 1.90 Å (121° apart) and 2 Ca at 2.46 and 2.63 Å", "O3": "1 Ge at 1.78 Å, 2 Cu at 1.93 and 2.09 Å and 1 Ca at 2.46 Å", "O4": "1 Ge at 1.71 Å, 1 Cu at 1.97 Å (Ge–O–Cu 131°) and 1 Ca at 2.34 Å", "O5": "1 Ge at 1.74 Å, 2 Cu at 1.92 and 2.33 Å and 1 Ca at 2.43 Å", "O6": "2 Ge at 1.79 Å (125° apart) and 1 Ca at 2.46 Å"}, "shortest_distances_of_other_pairs_Å": {"Ge–Ge": 2.89, "Cu–Ge": 2.93, "Cu–Cu": 3.07, "Ca–Cu": 3.15, "Ca–Ge": 3.31}, "lowest_mixture_of_other_formulas": [{"formula": "CaGe2O5", "space_group": "Pbam", "share_of_atoms": 0.8, "formation_energy_eV_per_atom": -2.285, "structure_is_from": "the Materials Project"}, {"formula": "CuO", "space_group": "C2/c", "share_of_atoms": 0.2, "formation_energy_eV_per_atom": -0.771, "structure_is_from": "the Materials Project"}], "energy_above_that_mixture_meV_per_atom": 38}, "measured": ["Measured at 298 K: a = 10.115 Å, b = 9.204 Å, c = 5.208 Å and β = 104.03° (Redhammer et al., Acta Crystallographica B, 2005; COD 2100248). The relaxed volume is 0.2% smaller. In the measured cell, the relaxed fractional coordinates put every atom within 0.08 Å of its measured place.", "Measurements find no magnetic order, down to 4.2 K, by magnetic susceptibility (with a spin-singlet ground state; quoted by Valentí et al., arXiv:cond-mat/0202310, 2002).", "Measured: volume 11.77 Å³/atom (328 K, diffraction).", "Measured: volume 11.71 Å³/atom (150 K, diffraction)."], "notes_on_the_results": {"notes": ["DFT reaches this structure both by itself and after a learned potential has taken the relaxation's first steps. No distortion of lower symmetry was looked for, except any that an order of spins or orbitals brings, so the crystal may be unstable against one.", "Through its 8 O, Ca shares edges with 1 Ca, 3 Cu and 4 Ge, and corners with 2 Ca, 1 Cu and 5 Ge. Through its 6 O, Cu shares edges with 3 Ca, 2 Cu and 1 Ge, and corners with 1 Ca and 5 Ge. Through its 5 O, Ge1 shares edges with 4 Ca, 1 Cu and 1 Ge, and corners with 1 Ca, 2 Cu and 2 Ge (Ge–O–Ge 121°). Through its 4 O, Ge2 shares corners with 4 Ca, 3 Cu and 2 Ge (Ge–O–Ge 125°).", "The CaGe₂O₅ in the mixture lies 2 meV per atom below a measured form, which is in space group P-1 (COD 8103645).", "Another structure of this formula, one from the Materials Project in space group C2/c, lies 12 meV per atom above the crystal.", "The relaxed crystal is itself among the listed phases, one from the Materials Project, and the Materials Project or the COD lists a sample in its space group.", "Without a U, the gap in r²SCAN of a compound with moments on an open d shell can be several times too narrow."]}, "run_times": {"relaxation_and_ground_state": ["The learned potential PET-MAD, first guess at the structure, which DFT may not use (40 atoms): 17 s on 4 vCPUs (AMD EPYC).", "r²SCAN single point, 22 runs (spin-polarised): from 12 s (40 atoms, 20 k-points, light settings) to 2.0 min (40 atoms, 96 k-points) on 16 vCPUs (AMD EPYC), summing to 11 min.", "r²SCAN single point (40 atoms, 20 k-points, light settings): 19 s on 4 vCPUs (AMD EPYC).", "r²SCAN relaxation, 2 runs (40 atoms, spin-polarised): 26 s (16 k-points, 5 steps) and 40 s (20 k-points, 8 steps) on 16 vCPUs (AMD EPYC).", "r²SCAN single point with band energies, 2 runs (80 atoms, 48 k-points, spin-polarised): 2.1 min (bands at 23 k-points) and 2.9 min (bands at 45 k-points) on 16 vCPUs (AMD EPYC).", "Together these used 4.6 vCPU-hours."]}}